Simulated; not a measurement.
{"formula": "CuNi2Fe3(PO4)6", "space_group": "R3", "property": "plasma frequency and Fermi velocity", "method": {"name": "r²SCAN+U (U = 3 eV on Cu, 2.4 eV on Ni and 2.5 eV on Fe)", "program": "The DFT code and BoltzTraP2 26.3.1", "known_error": "In our tests on 28 metals, its plasma frequencies missed the measured ones by 13% in the median and were mostly too high, most of all in the magnets Fe and FeSn, at 1.7 and 2.6 times the measured."}, "notes": ["BoltzTraP2 interpolated the bands from 226 irreducible k-points. The sums over the Fermi surface are at 300 K, without spin–orbit coupling. The plasma frequency is Drude's, unscreened. All electrons are taken to have one mean free path λ, which isn't calculated. Correlations that make electrons heavier are left out.", "These figures depend on the U, and this method can leave a real Mott insulator metallic.", "These are the figures of the magnetic order that is given, and can change much with that order.", "The remaining notes are on the crystal's structure and ground state.", "r²SCAN+U can choose the wrong magnetic order, or give one to a crystal that really has none."], "caution": "The crystal's structure or ground state is in some doubt; see the notes after the results.", "values": {"plasma_frequency_eV": 0.54, "rms_fermi_velocity_1e5_m_per_s": 0.61, "resistivity_times_mean_free_path_1e-16_ohm_m2": 117, "lowest_plasma_frequency_eV": 0.41, "highest_plasma_frequency_eV": 0.6, "resistivity_times_mean_free_path_along_best_axis_1e-16_ohm_m2": 101, "resistivity_times_mean_free_path_along_worst_axis_1e-16_ohm_m2": 168, "spin_polarisation_of_current_percent": 32}, "structure": {"cell": {"a": 8.515, "c": 20.308}, "sites": [["Cu", "3a", 0, 0, 0.0035], ["Ni", "3a", 0, 0, 0.1444], ["Ni", "3a", 0, 0, 0.6446], ["Fe", "3a", 0, 0, 0.2878], ["Fe", "3a", 0, 0, 0.5002], ["Fe", "3a", 0, 0, 0.7883], ["P", "9b", 0.0369, 0.6674, 0.0604], ["P", "9b", 0.0391, 0.3719, 0.562], ["O", "9b", 0.0063, 0.2023, 0.9583], ["O", "9b", 0.0101, 0.8083, 0.4556], ["O", "9b", 0.0176, 0.1809, 0.5705], ["O", "9b", 0.0199, 0.8384, 0.0706], ["O", "9b", 0.138, 0.6712, 0.9984], ["O", "9b", 0.1433, 0.4661, 0.5001], ["O", "9b", 0.1663, 0.6781, 0.385], ["O", "9b", 0.1676, 0.4847, 0.8853]], "relaxed_in": "r²SCAN+U (U = 3 eV on Cu, 2.4 eV on Ni and 2.5 eV on Fe)", "starting_structure": "a calculated one from the Alexandria database"}, "ground_state": {"method": "r²SCAN+U", "program": "dft", "energy_above_hull_meV_per_atom": 102, "magnetic_order": "ferrimagnetic"}, "notes_on_the_results": {"notes": ["The plasma frequency is 0.60 eV in the ab plane and 0.41 along c, with a root mean square of 0.54.", "The resistivity times λ is 101 × 10⁻¹⁶ Ω m² in the ab plane and 168 along c, with a harmonic mean of 117.", "The mean plasma frequency is 0.44 eV for the majority spin and 0.32 eV for the minority spin, which add in squares. In these sums the two spins have 0.30 and 0.05 states per eV and atom, with root-mean-square velocities of 0.54 and 0.95 × 10⁵ m/s. With one relaxation time, the current's spin polarisation is 32%, in favour of the majority spin.", "The remaining notes are on the crystal's structure and ground state.", "The ground state's Fermi level lies about 0.2 eV below a gap of about 1.0 eV, with 2 holes between them for every 36 atoms.", "The crystal comes out as a metal with its U, which suits insulators: a U favours moments, and an order of charges or orbitals that would open a gap can be missed."]}, "run_times": {"this_property": ["r²SCAN+U single point with band energies, 7 runs (36 atoms, 6×6×6 k-mesh, spin-polarised): from 99 s (bands at 40 k-points) to 4.3 min (bands at 160 k-points) on 16 vCPUs (AMD EPYC), summing to 23 min.", "BoltzTraP2, band interpolation and Boltzmann transport, 3 runs (36 atoms, 17 bands): from 3 s (226 irreducible k-points) to 5 s (90 irreducible k-points) on 4 vCPUs (AMD EPYC), summing to 12 s.", "Together these used 6.1 vCPU-hours."]}}